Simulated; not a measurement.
{"formula": "La2Pd6In", "space_group": "P-3m1", "property": "relaxed structure and formation energy", "method": {"name": "r²SCAN", "program": "dft", "known_error": "On alloys and other crystals with few anions or none in our tests, it missed measured formation enthalpies by 0.05 eV per atom and volumes by 1.5% on average. Its competing phases and elements may have used any of our builds. Put on one zero, their energies agreed within 0.13 meV per atom in nine of ten, but about one magnetic run in fifty ended in another state."}, "notes": ["A learned potential took the relaxation's first steps, and DFT finished it. No distortion of lower symmetry was looked for, except any that an order of spins or orbitals brings, so the crystal may be unstable against one.", "The hull is built from a list of measured and predicted phases of these elements, in the same method. Most of those were relaxed by a learned potential and then loosely by DFT, which in a few left the potential's cell as it was.", "In our tests the cohesive energies of 22 transition metals missed by 0.4 eV per atom on average, and a compound carries its elements' errors in proportion.", "The states at the Fermi level are averaged over about 0.1 eV.", "The formation energy is relative to double hcp La, fcc Pd (ferromagnetic in r²SCAN, unlike the real metal; the moments lower that metal by about 10 meV per Pd atom) and tetragonal In.", "Our list of phases has no other structure of this formula, so none was compared."], "values": {"formation_energy_eV_per_atom": -0.788, "energy_above_hull_meV_per_atom": 39, "cohesive_energy_eV_per_atom": 4.66, "band_gap_eV": 0.0, "states_at_fermi_level_per_eV_per_atom": 0.29, "unenhanced_sommerfeld_coefficient_mJ_per_K2_per_mol_of_atoms": 0.68, "density_g_per_cm3": 9.48, "volume_Å3_per_atom": 20.06, "magnetic_order": "none", "dimensions_of_bonding": 3, "is_polar": false, "nearest_neighbours_Å": {"Pd–In": 2.65, "La–Pd": 2.99}, "neighbours": {"La": "12 Pd (6 at 2.99, 3 at 3.34 and 3 at 3.66 Å) and 3 In at 3.58 Å", "Pd": "1 In at 2.65 Å, 6 Pd (2 at 2.78, 2 at 2.81 and 2 at 3.02 Å) and 4 La (2 at 2.99, 1 at 3.34 and 1 at 3.66 Å)", "In": "6 Pd at 2.65 Å and 6 La at 3.58 Å [distorted icosahedron]"}, "lowest_mixture_of_other_formulas": [{"formula": "La4Pd12In", "space_group": "Im-3m", "share_of_atoms": 0.809, "formation_energy_eV_per_atom": -0.834, "structure_is_from": "Alexandria"}, {"formula": "LaPd3In2", "space_group": "Pnma", "share_of_atoms": 0.191, "formation_energy_eV_per_atom": -0.795, "structure_is_by_analogy": true}], "energy_above_that_mixture_meV_per_atom": 39}, "structure": {"cell": {"a": 5.795, "c": 6.21}, "sites": [["La", "2d", "1/3", "2/3", 0.2065], ["Pd", "6i", 0.1735, 0.8265, 0.6775], ["In", "1a", 0, 0, 0]], "relaxed_in": "r²SCAN", "before_relaxation": {"source": "a calculated one from the Alexandria database", "space_group": "P-3m1", "cell": {"a": 5.834, "c": 6.267}, "sites": [["La", "2d", "1/3", "2/3", 0.2089], ["Pd", "6i", 0.1736, 0.8264, 0.6771], ["In", "1a", 0, 0, 0]]}}, "notes_on_the_results": {"notes": ["No lower state came from starting with parallel spins."]}, "run_times": {"relaxation_and_ground_state": ["The learned potential PET-MAD, first guess at the structure, which DFT may not use (9 atoms): 10 s on 4 vCPUs (Intel Xeon).", "r²SCAN single point, 5 runs (9 atoms): from 9 s (180 k-points, light settings) to 23 s (600 k-points) on 4 vCPUs, summing to 72 s.", "r²SCAN relaxation (9 atoms, 288 k-points, 5 steps): 9 s on 16 vCPUs (AMD EPYC).", "r²SCAN single point with band energies (9 atoms, 336 k-points, bands at 189 k-points): 16 s on 16 vCPUs (AMD EPYC).", "Together these used 12 vCPU-minutes."]}}